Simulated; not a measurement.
{"formula": "IrIn3", "space_group": "Pnma", "property": "Bader charges", "method": {"name": "r²SCAN, with Bader's analysis of the density", "program": "our DFT code", "known_error": "In our tests on over 100 crystals, our DFT code's and VASP's mean charges of an element differed by 0.01 e in the median, and by about 0.3 e at most, in perchlorates, where our DFT code's match a calculation with all the electrons."}, "notes": ["A Bader charge is not an oxidation state: in a salt it's usually smaller, and in an alloy it also counts how the atoms share the space.", "Our own script averages the atoms' charges, and gives any maximum of the density on a bond between two like atoms of a non-metal or metalloid to those atoms.", "Electrons between the atoms, as in an electride, count as an atom's unless the density has a maximum there.", "The values leave out spin–orbit coupling."], "structure": {"cell": {"a": 7.494, "b": 8.349, "c": 5.345}, "sites": [["Ir", "4c", 0.1281, 0.25, 0.0624], ["In", "4c", 0.4914, 0.25, 0.918], ["In", "8d", 0.1686, 0.5537, 0.8634]], "relaxed_in": "r²SCAN", "starting_structure": "a calculated one from the Materials Project"}, "values": {"mean_charges_e": {"Ir": -1.36, "In": 0.45}, "mean_basin_volumes_Å3": {"Ir": 23.5, "In": 20.0}}, "ground_state": {"method": "r²SCAN", "program": "our DFT code", "energy_above_hull_meV_per_atom": 0, "magnetic_order": "none"}, "run_times": {"this_property": ["Our DFT code, r²SCAN single point with Bader charges (16 atoms, 280 k-points): 19 s on 16 vCPUs (AMD EPYC)."]}}